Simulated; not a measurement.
{"formula": "Cs2Sr2SbP", "space_group": "P4mm", "property": "band gap", "method": {"name": "HSE06, without phonons or spin–orbit coupling, but for the values that name the coupling", "program": "dft", "known_error": "In our tests on 150 semiconductors to which it gave 1 to 4 eV, HSE06 missed the measured gap by 0.3 eV on average, and was up to about 1 eV too narrow in ionic ones."}, "notes": ["The change that spin–orbit coupling makes to the gap is from HSE06 made self-consistent with it.", "In our tests on 16 gaps under 4 eV, HSE06 with the coupling was 0.2 eV narrower than measured on average, and it can be 1 eV narrower in an ionic crystal."], "values": {"band_gap_eV": 1.97, "gap_type": "indirect, but nearly direct", "valence_top_at": "M", "conduction_bottom_at": "Γ", "least_direct_gap_eV": 1.99, "least_direct_gap_at": "Γ", "band_gap_with_spin_orbit_eV": 1.86, "gap_type_with_spin_orbit": "direct, or nearly so", "least_direct_gap_with_spin_orbit_eV": 1.86}, "structure": {"cell": {"a": 5.487, "c": 8.48}, "sites": [["Cs", "1a", 0, 0, 0], ["Cs", "1b", 0.5, 0.5, 0.2481], ["Sr", "2c", 0.5, 0, 0.6466], ["Sb", "1a", 0, 0, 0.4327], ["P", "1b", 0.5, 0.5, 0.8105]], "relaxed_in": "r²SCAN+rVV10", "starting_structure": "a calculated one from the Open Quantum Materials Database"}, "ground_state": {"method": "r²SCAN+rVV10", "program": "dft", "energy_above_hull_meV_per_atom": 20, "band_gap_eV": 1.71, "band_gap_with_spin_orbit_eV": 1.64, "magnetic_order": "none"}, "run_times": {"this_property": ["HSE06 single point with band energies, 2 runs (6 atoms): 8 s (18 k-points, bands at 1 k-point) and 9 s (75 k-points, bands at 5 k-points) on 16 vCPUs.", "HSE06+SOC single point with band energies (6 atoms, 18 k-points, bands at 1 k-point): 16 s on 16 vCPUs (AMD EPYC).", "Together these used 8.8 vCPU-minutes."]}}